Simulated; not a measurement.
{"formula": "WMnFe", "space_group": "R-3m", "property": "magnetic moments under pressure", "method": {"name": "r²SCAN, from cells of slightly less and more volume with the shape and atoms relaxed, at 0 K", "program": "dft", "known_error": "In our tests of r²SCAN on three strongly magnetic metals, the net moment's fall with pressure was within 12% of the measured one in two of them, but three times too small in YFe₂, and in 29 crystals whose d ln m/d ln V was 1 or more, another meta-GGA found no magnetic order in half, and typically differed by a factor of two in the rest."}, "notes": ["r²SCAN can give V, Cr or Mn moments that are too large, or that the real metal lacks, and may then make it far too soft. In one test, on ten metals in which a third or more of the atoms were of those elements and had at least 1 μB, three bulk moduli were 24 to 43% below the measured ones, and the rest within 18%.", "The values leave out spin–orbit coupling.", "The remaining notes are on the crystal's structure and ground state.", "r²SCAN puts the magnetic metals Cr, Fe and Co too low in energy beside many of their compounds, so one that has been made can seem unstable, most of all where that element is among its competing phases.", "r²SCAN can give a metal moments that are too large, or that the real one lacks, and can choose the wrong order.", "r²SCAN's large moments on Mn made several metals' volumes over 5% too large in our tests."], "caution": "The crystal's structure or ground state is in some doubt; see the notes after the results.", "structure": {"cell": {"a": 4.731, "c": 35.403}, "sites": [["W", "6c", 0, 0, 0.2366], ["W", "6c", 0, 0, 0.3182], ["W", "6c", 0, 0, 0.459], ["Mn", "3a", 0, 0, 0], ["Mn", "6c", 0, 0, 0.1102], ["Mn", "9d", 0.5, 0, 0.5], ["Fe", "18h", 0.1603, 0.8397, 0.6112]], "relaxed_in": "r²SCAN", "starting_structure": "a calculated one from the Open Quantum Materials Database"}, "values": {"log_moment_slope_with_log_volume": 2.41, "hydrostatic_bulk_modulus_GPa": 202}, "ground_state": {"method": "r²SCAN", "program": "dft", "energy_above_hull_meV_per_atom": 142, "magnetic_order": "ferrimagnetic"}, "notes_on_the_results": {"notes": ["With 2% less and more volume (steps of 0.02 in ln V), and the shape and atoms relaxed, in the same magnetic order, the pressure changes by +4.26 and −3.83 GPa, which is a bulk modulus of 202 GPa. Each 1% of volume changes a by 0.31% and c by 0.38%.", "The integral of the spin density's size, which is 1.59 μB per atom, changes by −4.82% when squeezed and by +4.82% when stretched, so d ln m/d ln V is 2.41. The net moment changes by −0.045 and +0.060 μB per formula unit.", "The remaining notes are on the crystal's structure and ground state.", "In its magnetic order, a distortion strains the crystal by up to 0.8% and shifts atoms by up to 0.06 Å, which is averaged out in the structure that is given."]}, "run_times": {"this_property": ["r²SCAN relaxation in a fixed cell, 7 runs (18 atoms, 405 k-points, spin-polarised): from 1.7 min (2 steps) to 3.8 min (5 steps) on 16 vCPUs (Intel Xeon), summing to 18 min."]}}